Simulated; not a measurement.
{"formula": "Tl3NbSe2S2", "space_group": "Fmm2", "property": "orbital make-up of the electronic states", "method": {"name": "r²SCAN+rVV10, with Löwdin's projections of the states", "program": "our DFT code", "known_error": "In our tests on 61 crystals, our DFT code and VASP agreed within 0.05 eV on a centre and 1 point on a share nine times in ten, but another choice of orbitals often changes a share by 10 to 60% of itself, and typically moves a centre by 0.1 eV, or by 0.3 for an early metal's d and 0.7 for a metal's p."}, "notes": ["Our DFT code projects the states on free atoms' orbitals, made orthogonal by Löwdin's method, and our own script averages over energy, so counts and shares are approximate.", "A shell's centre is the mean energy of the middle 80% of its filled states, over all its element's atoms, and its marks are the means around their 10% and 90% points. Its count includes its share of the bonds, so a formally empty shell has one too.", "Energies are from the valence-band top, and states are counted down to −17 eV. A shell may have gaps between its marks, so its centre is a mean and needn't be a level. Weight in a distant band can pull a mark far out, and the centre too.", "The shares of the highest filled and the lowest empty state are means over any states that are degenerate with them. Those within 0.3 eV can differ, since a flatter band nearby can outweigh that state.", "The rest of the states lies in shells that aren't named, such as most elements' outer s, or in no orbital, as between the atoms. Most metals' empty p shells aren't projected on, so their neighbours' counts and shares take in part of that weight.", "These states are calculated without spin–orbit coupling, which would split Se 4p and Tl 6p.", "The remaining notes are on the crystal's structure and ground state.", "The gap in r²SCAN+rVV10 is typically 20 to 30% too narrow, by our tests.", "With spin–orbit coupling a gap in r²SCAN+rVV10 is usually too narrow, so it needn't be nearer the real one than the gap without."], "values": {"filled_shells": {"Tl 6s": {"electrons_per_atom": 1.9, "centre_eV": -4.22, "lower_mark_eV": -5.8, "upper_mark_eV": -0.9}, "Tl 6p": {"electrons_per_atom": 1.0, "centre_eV": null, "lower_mark_eV": null, "upper_mark_eV": -1.3}, "Nb 4d": {"electrons_per_atom": 3.9, "centre_eV": null, "lower_mark_eV": null, "upper_mark_eV": -1.1}, "Se 4p": {"electrons_per_atom": 4.4, "centre_eV": -1.87, "lower_mark_eV": -3.9, "upper_mark_eV": -0.7}, "S 3p": {"electrons_per_atom": 4.5, "centre_eV": -2.24, "lower_mark_eV": -4.1, "upper_mark_eV": -1.0}}, "shares_within_0.3_eV_of_the_valence_band_top_percent": {"Se 4p": 63, "Tl 6s": 19, "Nb 4d": 7, "S 3p": 6, "Tl 6p": 2, "the rest": 2}, "shares_within_0.3_eV_of_the_conduction_band_bottom_percent": {"Nb 4d": 50, "Tl 6p": 24, "Se 4p": 11, "S 3p": 10, "Tl 6s": 1, "the rest": 5}, "shares_of_the_highest_filled_state_percent": {"Se 4p": 68, "Tl 6s": 19, "S 3p": 6, "Nb 4d": 3, "Tl 6p": 1, "the rest": 3}, "shares_of_the_lowest_empty_state_percent": {"Nb 4d": 56, "Tl 6p": 26, "Se 4p": 10, "S 3p": 5, "the rest": 3}}, "structure": {"cell": {"a": 10.596, "b": 11.299, "c": 7.79}, "sites": [["Tl", "4a", 0, 0, 0], ["Tl", "8b", 0.25, 0.25, 0.054], ["Nb", "4a", 0, 0, 0.5083], ["Se", "8c", 0, 0.1781, 0.3354], ["S", "8d", 0.1723, 0, 0.681]], "relaxed_in": "r²SCAN+rVV10", "starting_structure": "a calculated one, made by putting other elements into a structure from the Materials Project or the Crystallography Open Database and relaxing it with the learned potential PET-OMat"}, "ground_state": {"method": "r²SCAN+rVV10", "program": "our DFT code", "energy_above_hull_meV_per_atom": 13, "magnetic_order": "none"}, "notes_on_the_results": {"notes": ["Part of Tl 6p lies far down, among the s bands, which pull its lower mark down to −12.3 eV, and can pull its centre too, which comes out at −4.16 eV, so neither is given as a value.", "Part of Nb 4d lies far down, among the s bands, which pull its lower mark down to −8.5 eV, and can pull its centre too, which comes out at −2.72 eV, so neither is given as a value."]}, "run_times": {"this_property": ["Our DFT code, r²SCAN+rVV10 single point with density of states (8 atoms, 5×5×5 k-mesh, 10×10×10 k-mesh for the density of states): 38 s on 16 vCPUs (Intel Xeon)."]}}